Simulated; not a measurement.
{"formula": "Ag5HgSbO6", "space_group": "P-31c", "property": "Bader charges", "method": {"name": "r²SCAN, with Bader's analysis of the density", "program": "our DFT code", "known_error": "In our tests on over 100 crystals, our DFT code's and VASP's mean charges of an element differed by 0.01 e in the median, and by about 0.3 e at most, in perchlorates, where our DFT code's match a calculation with all the electrons."}, "notes": ["Sites are numbered by element in the order of the structure's list, and are given only where an element's atoms differ by 0.05 e or more.", "A Bader charge is not an oxidation state: in a salt it's usually smaller, and in an alloy it also counts how the atoms share the space.", "Our own script averages the atoms' charges, and gives any maximum of the density on a bond between two like atoms of a non-metal or metalloid to those atoms.", "Electrons between the atoms, as in an electride, count as an atom's unless the density has a maximum there.", "The values leave out spin–orbit coupling.", "The remaining notes are on the crystal's structure and ground state.", "r²SCAN puts Cu's and Ag's filled d levels too high, so such a compound's gap is typically 0.8 to 1.5 eV too narrow, and can close."], "structure": {"cell": {"a": 5.935, "c": 12.35}, "sites": [["Ag", "4e", 0, 0, 0.1185], ["Ag", "6g", 0.5, 0, 0], ["Hg", "2c", "1/3", "2/3", 0.25], ["Sb", "2d", "2/3", "1/3", 0.25], ["O", "12i", 0.0471, 0.3958, 0.658]], "relaxed_in": "r²SCAN", "starting_structure": "a calculated one from the Materials Project"}, "values": {"mean_charges_e": {"Ag": 0.55, "Hg": 1.09, "Sb": 3.0, "O": -1.14}, "charges_of_unlike_sites_e": {"Ag1": 0.59, "Ag2": 0.52}, "mean_basin_volumes_Å3": {"Ag": 18.1, "Hg": 17.8, "Sb": 9.2, "O": 11.8}}, "ground_state": {"method": "r²SCAN", "program": "our DFT code", "energy_above_hull_meV_per_atom": 0, "magnetic_order": "none"}, "notes_on_the_results": {"notes": ["The remaining notes are on the crystal's structure and ground state.", "Spin–orbit coupling takes the ground state's density of states at the Fermi level from 0.03 to 0.00 per eV per atom."]}, "run_times": {"this_property": ["Our DFT code, r²SCAN single point with Bader charges (26 atoms, 294 k-points): 21 s on 16 vCPUs (AMD EPYC)."]}}